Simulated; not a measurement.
{"formula": "K2HfF6", "space_group": "Fm-3m", "property": "Bader charges", "method": {"name": "r²SCAN, with Bader's analysis of the density", "program": "our DFT code", "known_error": "In our tests on over 100 crystals, our DFT code's and VASP's mean charges of an element differed by 0.01 e in the median, and by about 0.3 e at most, in perchlorates, where our DFT code's match a calculation with all the electrons."}, "notes": ["A Bader charge is not an oxidation state: in a salt it's usually smaller, and in an alloy it also counts how the atoms share the space.", "Our own script averages the atoms' charges, and gives any maximum of the density on a bond between two like atoms of a non-metal or metalloid to those atoms.", "The values leave out spin–orbit coupling.", "The remaining notes are on the crystal's structure and ground state.", "A real form can lie above another if it is made at high pressure or temperature. DFT can also misrank two forms, as r²SCAN puts rutile above anatase, and hcp Co above bcc.", "The gap of a halide in r²SCAN is typically 25 to 35% too narrow, by our tests."], "structure": {"cell": {"a": 8.506}, "sites": [["K", "8c", 0.25, 0.25, 0.25], ["Hf", "4a", 0, 0, 0], ["F", "24e", 0.2342, 0, 0]], "relaxed_in": "r²SCAN", "starting_structure": "a calculated one from the Materials Project"}, "values": {"mean_charges_e": {"K": 0.92, "Hf": 2.85, "F": -0.78}, "mean_basin_volumes_Å3": {"K": 20.4, "Hf": 9.5, "F": 17.1}}, "ground_state": {"method": "r²SCAN", "program": "our DFT code", "energy_above_hull_meV_per_atom": 92, "magnetic_order": "none"}, "notes_on_the_results": {"notes": ["The remaining notes are on the crystal's structure and ground state.", "The crystal lies 92 meV per atom above another structure of this formula, one from the Materials Project in space group C2/c."]}, "run_times": {"this_property": ["Our DFT code, r²SCAN single point with Bader charges (9 atoms, 6×6×6 k-mesh): 6 s on 4 vCPUs (AMD EPYC)."]}}